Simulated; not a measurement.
{"material": "amorphous Hf₀.₉Y₀.₁O₁.₉₅ on GaN", "family": "amorphous insulators on GaN and silicon carbide", "design": {"channel": "GaN", "host": "Hf", "guest": "Y", "share": 0.1, "nitrogen": 0}, "what": "one periodic stack of amorphous Hf₀.₉Y₀.₁O₁.₉₅ and GaN(0001), with two interfaces", "formula": "Ga120Hf32Y4H18N120O79", "method": "Quenched from the melt with the learned potential PET-MAD, and partly relaxed in r²SCAN with the channel's inner planes held. The barriers use this stack's line-up, HSE06 edges for the channel, and dielectric-dependent PBE0 edges for the vibrating glass. The channel is two mirrored halves, whose backs are capped with hydrogen and face each other across a gap.", "check_against_measurements": {"summary": "Barriers for holes were compared with 18 photoemission values from three groups, mostly of simple oxides on GaN. A change of insulator within one group's values was 0.63 eV off, against 1.03 eV for predicting no change, but among the metal oxides alone it was hardly better than predicting no change. Barriers for electrons failed the same check (1.6 eV off, no better than no change), and oxynitrides, the interface's own dipole and the other properties are unchecked.", "properties": {"barrier for holes": {"bar": "missed, with an error in a change of 0.63 eV, where 0.5 was allowed and predicting no change gives 1.03", "least_change_taken_as_resolved": "0.65 eV"}}, "failed": {"barrier for electrons": "an error in a change of 1.63 eV, against a bar of 0.50 and 1.60 for predicting no change"}}, "caveats": ["The hybrid's gaps of these glasses can miss those of real films by about 2 eV either way. Silica's is 9.9 eV against a measured 8.9 (Afanas'ev and Stesmans, 2000), and MgO's barriers on GaN are 2.3 eV for holes and 0.1 for electrons, against a measured 1.2 and 2.8 (Supardan and colleagues, 2019)."], "caution": "Some of these results are doubtful; see the notes after them.", "against_photoemission": "This very pair wasn't compared. In the check's HfO₂ on GaN, the barrier for holes is 0.31 eV above the median of 2 series of measurements (whose values span 1.3 eV). This design may miss by another amount.", "quench_ps": 13.8, "barriers_ev": {"electrons": 2.249, "holes": 0.761}, "r2scan_gap_at_one_k_point_ev": 2.356, "largest_force_left_ev_angstrom": 0.064, "structure_from_learned_potential": {"lattice_angstrom": [[9.567, 5.524, 0.0], [-9.567, 5.524, 0.0], [0.0, 0.0, 45.494]], "sites_fractional": [["Ga", 0.9977, 0.5014, 0.6148], ["Ga", 0.1635, 0.8343, 0.616], ["Ga", 0.9966, 0.0022, 0.6186], ["Ga", 0.1626, 0.3339, 0.6189], ["Ga", 0.3257, 0.6647, 0.6148], ["Ga", 0.3303, 0.1675, 0.6183], ["Ga", 0.4967, 0.5014, 0.618], ["Ga", 0.6711, 0.8357, 0.6146], ["Ga", 0.4962, 0.0002, 0.6179], ["Ga", 0.6617, 0.3302, 0.6158], ["Ga", 0.8264, 0.6653, 0.6124], ["Ga", 0.8292, 0.1668, 0.618], ["N", 0.1615, 0.6679, 0.6014], ["N", 0.3328, 0.003, 0.6027], ["N", 0.1641, 0.1678, 0.6043], ["N", 0.3277, 0.497, 0.6027], ["N", 0.4984, 0.8342, 0.6038], ["N", 0.4963, 0.3337, 0.6036], ["N", 0.6592, 0.6643, 0.6007], ["N", 0.8343, 0.0052, 0.6022], ["N", 0.6629, 0.164, 0.6029], ["N", 0.8291, 0.4972, 0.6017], ["N", 0.9963, 0.836, 0.6027], ["N", 0.9967, 0.3327, 0.6034], ["Ga", 0.166, 0.6671, 0.5589], ["Ga", 0.334, 0.0011, 0.5599], ["Ga", 0.1665, 0.167, 0.5606], ["Ga", 0.3325, 0.4988, 0.5599], ["Ga", 0.4999, 0.8341, 0.56], ["Ga", 0.4991, 0.3334, 0.5602], ["Ga", 0.6647, 0.6658, 0.5587], ["Ga", 0.8344, 0.0013, 0.5596], ["Ga", 0.6664, 0.1659, 0.5599], ["Ga", 0.8328, 0.499, 0.5589], ["Ga", 0.0004, 0.8349, 0.5596], ["Ga", 0.9999, 0.3326, 0.5601], ["N", 0.0, 0.5, 0.5456], ["N", 0.1667, 0.8333, 0.5456], ["N", 0.0, 0.0, 0.5456], ["N", 0.1667, 0.3333, 0.5456], ["N", 0.3333, 0.6667, 0.5456], ["N", 0.3333, 0.1667, 0.5456], ["N", 0.5, 0.5, 0.5456], ["N", 0.6667, 0.8333, 0.5456], ["N", 0.5, 0.0, 0.5456], ["N", 0.6667, 0.3333, 0.5456], ["N", 0.8333, 0.6667, 0.5456], ["N", 0.8333, 0.1667, 0.5456], ["Ga", 0.0, 0.5, 0.5025], ["Ga", 0.1667, 0.8333, 0.5025], ["Ga", 0.0, 0.0, 0.5025], ["Ga", 0.1667, 0.3333, 0.5025], ["Ga", 0.3333, 0.6667, 0.5025], ["Ga", 0.3333, 0.1667, 0.5025], ["Ga", 0.5, 0.5, 0.5025], ["Ga", 0.6667, 0.8333, 0.5025], ["Ga", 0.5, 0.0, 0.5025], ["Ga", 0.6667, 0.3333, 0.5025], ["Ga", 0.8333, 0.6667, 0.5025], ["Ga", 0.8333, 0.1667, 0.5025], ["N", 0.1667, 0.6667, 0.4885], ["N", 0.3333, 1.0, 0.4885], ["N", 0.1667, 0.1667, 0.4885], ["N", 0.3333, 0.5, 0.4885], ["N", 0.5, 0.8333, 0.4885], ["N", 0.5, 0.3333, 0.4885], ["N", 0.6667, 0.6667, 0.4885], ["N", 0.8333, 1.0, 0.4885], ["N", 0.6667, 0.1667, 0.4885], ["N", 0.8333, 0.5, 0.4885], ["N", 0.0, 0.8333, 0.4885], ["N", 1.0, 0.3333, 0.4885], ["Ga", 0.1667, 0.6667, 0.4455], ["Ga", 0.3333, 1.0, 0.4455], ["Ga", 0.1667, 0.1667, 0.4455], ["Ga", 0.3333, 0.5, 0.4455], ["Ga", 0.5, 0.8333, 0.4455], ["Ga", 0.5, 0.3333, 0.4455], ["Ga", 0.6667, 0.6667, 0.4455], ["Ga", 0.8333, 1.0, 0.4455], ["Ga", 0.6667, 0.1667, 0.4455], ["Ga", 0.8333, 0.5, 0.4455], ["Ga", 0.0, 0.8333, 0.4455], ["Ga", 1.0, 0.3333, 0.4455], ["N", 0.0, 0.5, 0.4314], ["N", 0.1667, 0.8333, 0.4314], ["N", 0.0, 0.0, 0.4314], ["N", 0.1667, 0.3333, 0.4314], ["N", 0.3333, 0.6667, 0.4314], ["N", 0.3333, 0.1667, 0.4314], ["N", 0.5, 0.5, 0.4314], ["N", 0.6667, 0.8333, 0.4314], ["N", 0.5, 0.0, 0.4314], ["N", 0.6667, 0.3333, 0.4314], ["N", 0.8333, 0.6667, 0.4314], ["N", 0.8333, 0.1667, 0.4314], ["Ga", 0.0, 0.5, 0.3884], ["Ga", 0.1667, 0.8333, 0.3884], ["Ga", 0.0, 0.0, 0.3884], ["Ga", 0.1667, 0.3333, 0.3884], ["Ga", 0.3333, 0.6667, 0.3884], ["Ga", 0.3333, 0.1667, 0.3884], ["Ga", 0.5, 0.5, 0.3884], ["Ga", 0.6667, 0.8333, 0.3884], ["Ga", 0.5, 0.0, 0.3884], ["Ga", 0.6667, 0.3333, 0.3884], ["Ga", 0.8333, 0.6667, 0.3884], ["Ga", 0.8333, 0.1667, 0.3884], ["N", 0.1667, 0.6667, 0.3743], ["N", 0.3333, 1.0, 0.3743], ["N", 0.1667, 0.1667, 0.3743], ["N", 0.3333, 0.5, 0.3743], ["N", 0.5, 0.8333, 0.3743], ["N", 0.5, 0.3333, 0.3743], ["N", 0.6667, 0.6667, 0.3743], ["N", 0.8333, 1.0, 0.3743], ["N", 0.6667, 0.1667, 0.3743], ["N", 0.8333, 0.5, 0.3743], ["N", 0.0, 0.8333, 0.3743], ["N", 1.0, 0.3333, 0.3743], ["H", 0.3333, 1.0, 0.3519], ["H", 0.1667, 0.1667, 0.3519], ["H", 0.3333, 0.5, 0.3519], ["H", 0.5, 0.8333, 0.3519], ["H", 0.6667, 0.6667, 0.3519], ["H", 0.6667, 0.1667, 0.3519], ["H", 0.8333, 0.5, 0.3519], ["H", 0.0, 0.8333, 0.3519], ["H", 1.0, 0.3333, 0.3519], ["Ga", 0.9969, 0.4958, 0.0013], ["Ga", 0.1643, 0.8259, 0.997], ["Ga", 0.0, 0.9969, 0.0074], ["Ga", 0.167, 0.3325, 0.0011], ["Ga", 0.3296, 0.6613, 0.0008], ["Ga", 0.3338, 0.1602, 0.999], ["Ga", 0.4996, 0.4966, 0.0027], ["Ga", 0.6668, 0.8322, 0.0008], ["Ga", 0.5042, 0.998, 0.9989], ["Ga", 0.665, 0.3284, 0.9987], ["Ga", 0.8299, 0.6589, 0.9983], ["Ga", 0.8363, 0.1674, 0.9999], ["N", 0.1643, 0.6633, 0.0142], ["N", 0.3317, 0.9922, 0.0124], ["N", 0.1685, 0.1638, 0.0141], ["N", 0.3327, 0.4963, 0.0154], ["N", 0.4988, 0.8309, 0.0142], ["N", 0.4978, 0.3272, 0.0142], ["N", 0.669, 0.6663, 0.0143], ["N", 0.8337, 0.9991, 0.0144], ["N", 0.6689, 0.1653, 0.0138], ["N", 0.8293, 0.4948, 0.0143], ["N", 0.9977, 0.8277, 0.0131], ["N", 0.0004, 0.331, 0.015], ["Ga", 0.1666, 0.6665, 0.0569], ["Ga", 0.3331, 0.9984, 0.056], ["Ga", 0.1691, 0.1682, 0.0578], ["Ga", 0.3334, 0.5, 0.0577], ["Ga", 0.4994, 0.8334, 0.057], ["Ga", 0.5003, 0.3322, 0.057], ["Ga", 0.6677, 0.6669, 0.0571], ["Ga", 0.8317, 0.0002, 0.058], ["Ga", 0.6668, 0.167, 0.0567], ["Ga", 0.8323, 0.4988, 0.0569], ["Ga", 0.9999, 0.8302, 0.0572], ["Ga", 0.9998, 0.3332, 0.0574], ["N", 0.0, 0.5, 0.0712], ["N", 0.1667, 0.8333, 0.0712], ["N", 0.0, 0.0, 0.0712], ["N", 0.1667, 0.3333, 0.0712], ["N", 0.3333, 0.6667, 0.0712], ["N", 0.3333, 0.1667, 0.0712], ["N", 0.5, 0.5, 0.0712], ["N", 0.6667, 0.8333, 0.0712], ["N", 0.5, 0.0, 0.0712], ["N", 0.6667, 0.3333, 0.0712], ["N", 0.8333, 0.6667, 0.0712], ["N", 0.8333, 0.1667, 0.0712], ["Ga", 0.0, 0.5, 0.1142], ["Ga", 0.1667, 0.8333, 0.1142], ["Ga", 0.0, 0.0, 0.1142], ["Ga", 0.1667, 0.3333, 0.1142], ["Ga", 0.3333, 0.6667, 0.1142], ["Ga", 0.3333, 0.1667, 0.1142], ["Ga", 0.5, 0.5, 0.1142], ["Ga", 0.6667, 0.8333, 0.1142], ["Ga", 0.5, 0.0, 0.1142], ["Ga", 0.6667, 0.3333, 0.1142], ["Ga", 0.8333, 0.6667, 0.1142], ["Ga", 0.8333, 0.1667, 0.1142], ["N", 0.1667, 0.6667, 0.1282], ["N", 0.3333, 1.0, 0.1282], ["N", 0.1667, 0.1667, 0.1282], ["N", 0.3333, 0.5, 0.1282], ["N", 0.5, 0.8333, 0.1282], ["N", 0.5, 0.3333, 0.1282], ["N", 0.6667, 0.6667, 0.1282], ["N", 0.8333, 1.0, 0.1282], ["N", 0.6667, 0.1667, 0.1282], ["N", 0.8333, 0.5, 0.1282], ["N", 0.0, 0.8333, 0.1282], ["N", 1.0, 0.3333, 0.1282], ["Ga", 0.1667, 0.6667, 0.1713], ["Ga", 0.3333, 1.0, 0.1713], ["Ga", 0.1667, 0.1667, 0.1713], ["Ga", 0.3333, 0.5, 0.1713], ["Ga", 0.5, 0.8333, 0.1713], ["Ga", 0.5, 0.3333, 0.1713], ["Ga", 0.6667, 0.6667, 0.1713], ["Ga", 0.8333, 1.0, 0.1713], ["Ga", 0.6667, 0.1667, 0.1713], ["Ga", 0.8333, 0.5, 0.1713], ["Ga", 0.0, 0.8333, 0.1713], ["Ga", 1.0, 0.3333, 0.1713], ["N", 0.0, 0.5, 0.1853], ["N", 0.1667, 0.8333, 0.1853], ["N", 0.0, 0.0, 0.1853], ["N", 0.1667, 0.3333, 0.1853], ["N", 0.3333, 0.6667, 0.1853], ["N", 0.3333, 0.1667, 0.1853], ["N", 0.5, 0.5, 0.1853], ["N", 0.6667, 0.8333, 0.1853], ["N", 0.5, 0.0, 0.1853], ["N", 0.6667, 0.3333, 0.1853], ["N", 0.8333, 0.6667, 0.1853], ["N", 0.8333, 0.1667, 0.1853], ["Ga", 0.0, 0.5, 0.2284], ["Ga", 0.1667, 0.8333, 0.2284], ["Ga", 0.0, 0.0, 0.2284], ["Ga", 0.1667, 0.3333, 0.2284], ["Ga", 0.3333, 0.6667, 0.2284], ["Ga", 0.3333, 0.1667, 0.2284], ["Ga", 0.5, 0.5, 0.2284], ["Ga", 0.6667, 0.8333, 0.2284], ["Ga", 0.5, 0.0, 0.2284], ["Ga", 0.6667, 0.3333, 0.2284], ["Ga", 0.8333, 0.6667, 0.2284], ["Ga", 0.8333, 0.1667, 0.2284], ["N", 0.1667, 0.6667, 0.2424], ["N", 0.3333, 1.0, 0.2424], ["N", 0.1667, 0.1667, 0.2424], ["N", 0.3333, 0.5, 0.2424], ["N", 0.5, 0.8333, 0.2424], ["N", 0.5, 0.3333, 0.2424], ["N", 0.6667, 0.6667, 0.2424], ["N", 0.8333, 1.0, 0.2424], ["N", 0.6667, 0.1667, 0.2424], ["N", 0.8333, 0.5, 0.2424], ["N", 0.0, 0.8333, 0.2424], ["N", 1.0, 0.3333, 0.2424], ["H", 0.3333, 1.0, 0.2648], ["H", 0.1667, 0.1667, 0.2648], ["H", 0.3333, 0.5, 0.2648], ["H", 0.5, 0.8333, 0.2648], ["H", 0.6667, 0.6667, 0.2648], ["H", 0.6667, 0.1667, 0.2648], ["H", 0.8333, 0.5, 0.2648], ["H", 0.0, 0.8333, 0.2648], ["H", 1.0, 0.3333, 0.2648], ["Y", 0.2922, 0.2926, 0.9286], ["Y", 0.3416, 0.7085, 0.7414], ["O", 0.7678, 0.359, 0.7085], ["O", 0.7439, 0.0028, 0.7742], ["Hf", 0.4764, 0.5879, 0.8635], ["O", 0.4819, 0.5064, 0.6581], ["O", 0.0893, 0.3953, 0.8523], ["O", 0.9723, 0.8309, 0.7532], ["Hf", 0.8796, 0.2925, 0.8631], ["Hf", 0.9713, 0.1644, 0.6887], ["Hf", 0.4546, 0.8942, 0.8794], ["O", 0.9546, 0.8514, 0.8626], ["O", 0.901, 0.6757, 0.7023], ["Hf", 0.8402, 0.626, 0.8655], ["Hf", 0.6995, 0.9078, 0.7335], ["O", 0.2924, 0.1248, 0.7578], ["O", 0.9425, 0.5215, 0.7537], ["O", 0.1762, 0.6079, 0.8201], ["Y", 0.3451, 0.3494, 0.6907], ["O", 0.1143, 0.2214, 0.8209], ["O", 0.3291, 0.5409, 0.7059], ["O", 0.7412, 0.2329, 0.8314], ["O", 0.7028, 0.4866, 0.8375], ["O", 0.0766, 0.5255, 0.9098], ["Hf", 0.4756, 0.5156, 0.7732], ["O", 0.9097, 0.1214, 0.8535], ["O", 0.3287, 0.9707, 0.9037], ["O", 0.5915, 0.083, 0.9], ["O", 0.9944, 0.5089, 0.6566], ["O", 0.8542, 0.1679, 0.9595], ["O", 0.9815, 0.4799, 0.9608], ["O", 0.0589, 0.7294, 0.8904], ["Hf", 0.0408, 0.7145, 0.7369], ["O", 0.7709, 0.1176, 0.716], ["O", 0.4916, 0.2996, 0.9124], ["O", 0.6857, 0.2616, 0.7668], ["O", 0.6762, 0.3279, 0.6567], ["O", 0.2333, 0.1091, 0.8483], ["O", 0.663, 0.8429, 0.9604], ["Hf", 0.244, 0.1381, 0.8033], ["O", 0.1768, 0.9252, 0.7139], ["Y", 0.5029, 0.7048, 0.6781], ["Hf", 0.4971, 0.683, 0.9402], ["Hf", 0.2558, 0.812, 0.8063], ["O", 0.1768, 0.9329, 0.8065], ["O", 0.1584, 0.3232, 0.961], ["O", 0.5087, 0.5087, 0.962], ["Hf", 0.5993, 0.8309, 0.8043], ["O", 0.6367, 0.3196, 0.9581], ["O", 0.3055, 0.6522, 0.6548], ["O", 0.3266, 0.167, 0.6599], ["Hf", 0.1416, 0.6081, 0.8674], ["O", 0.9007, 0.9782, 0.714], ["O", 0.206, 0.7642, 0.7644], ["Hf", 0.1569, 0.5158, 0.6838], ["O", 0.4982, 0.5488, 0.9095], ["O", 0.5668, 0.7349, 0.7628], ["O", 0.8511, 0.2395, 0.9062], ["O", 0.5204, 0.837, 0.9142], ["Hf", 0.7992, 0.9034, 0.8649], ["O", 0.6975, 0.8277, 0.6543], ["Hf", 0.8709, 0.3289, 0.7454], ["Hf", 0.9946, 0.6361, 0.9329], ["O", 0.8038, 0.9612, 0.9057], ["O", 0.3312, 0.6437, 0.961], ["O", 0.6891, 0.6887, 0.8688], ["O", 0.489, 0.1459, 0.7114], ["O", 0.9767, 0.003, 0.6595], ["O", 0.4956, 0.0185, 0.6598], ["O", 0.7986, 0.5466, 0.9058], ["Hf", 0.4669, 0.1228, 0.9309], ["O", 0.1235, 0.7884, 0.958], ["O", 0.8198, 0.6239, 0.9582], ["O", 0.1644, 0.6605, 0.71], ["O", 0.2709, 0.836, 0.8544], ["O", 0.1423, 0.3302, 0.6606], ["O", 0.1584, 0.0995, 0.9], ["Hf", 0.7071, 0.0338, 0.9291], ["O", 0.1801, 0.8557, 0.6553], ["O", 0.2884, 0.537, 0.7702], ["O", 0.3294, 0.1475, 0.9584], ["O", 0.5935, 0.8751, 0.8522], ["Hf", 0.0161, 0.3446, 0.9343], ["O", 0.9307, 0.501, 0.8577], ["Hf", 0.6547, 0.3321, 0.8095], ["O", 0.5391, 0.0267, 0.9587], ["Hf", 0.1695, 0.4237, 0.8037], ["O", 0.8003, 0.9029, 0.8187], ["O", 0.0495, 0.0794, 0.7777], ["O", 0.8188, 0.1644, 0.6592], ["Hf", 0.4975, 0.2507, 0.7512], ["O", 0.4576, 0.1971, 0.8016], ["Hf", 0.6364, 0.4728, 0.9339], ["Hf", 0.8346, 0.5073, 0.6765], ["O", 0.0131, 0.3481, 0.71], ["O", 0.3485, 0.6626, 0.8752], ["Hf", 0.1499, 0.2328, 0.8657], ["O", 0.9807, 0.3035, 0.7832], ["O", 0.6084, 0.4438, 0.7782], ["O", 0.3427, 0.3903, 0.8615], ["O", 0.4547, 0.3947, 0.734], ["Hf", 0.9151, 0.0998, 0.8022], ["Hf", 0.6592, 0.1683, 0.6862], ["Hf", 0.1662, 0.9482, 0.877], ["O", 0.1468, 0.1858, 0.7094], ["Hf", 0.8421, 0.8118, 0.681], ["O", 0.5202, 0.862, 0.714], ["Hf", 0.3126, 0.0013, 0.6806], ["Hf", 0.0965, 0.0241, 0.7386], ["O", 0.4528, 0.8794, 0.7972], ["O", 0.5056, 0.626, 0.8171], ["O", 0.6806, 0.742, 0.7083], ["O", 0.8045, 0.6469, 0.6526], ["O", 0.1363, 0.3188, 0.9047], ["O", 0.3246, 0.3602, 0.7952]]}, "structure_after_r2scan": {"lattice_angstrom": [[9.567, 5.524, 0.0], [-9.567, 5.524, 0.0], [0.0, 0.0, 45.494]], "sites_fractional": [["Ga", 0.0013, 0.5034, 0.6151], ["Ga", 0.1673, 0.8368, 0.6161], ["Ga", 0.9999, 0.0042, 0.6186], ["Ga", 0.1657, 0.3359, 0.6189], ["Ga", 0.3295, 0.6668, 0.615], ["Ga", 0.3335, 0.1697, 0.6182], ["Ga", 0.4995, 0.5034, 0.6179], ["Ga", 0.6748, 0.8376, 0.6147], ["Ga", 0.4999, 0.0029, 0.6179], ["Ga", 0.6651, 0.3326, 0.6161], ["Ga", 0.829, 0.6669, 0.6127], ["Ga", 0.8327, 0.1689, 0.618], ["N", 0.165, 0.67, 0.6015], ["N", 0.3363, 0.0055, 0.6026], ["N", 0.1671, 0.1698, 0.6042], ["N", 0.3304, 0.4988, 0.6026], ["N", 0.5021, 0.8365, 0.6039], ["N", 0.4997, 0.3358, 0.6036], ["N", 0.6623, 0.6661, 0.6007], ["N", 0.8376, 0.0073, 0.6022], ["N", 0.6664, 0.1666, 0.6029], ["N", 0.8326, 0.4993, 0.6018], ["N", 0.9992, 0.8376, 0.6028], ["N", 0.9999, 0.335, 0.6034], ["Ga", 0.1664, 0.6673, 0.5591], ["Ga", 0.3345, 0.0015, 0.56], ["Ga", 0.1668, 0.1672, 0.5607], ["Ga", 0.3327, 0.4989, 0.56], ["Ga", 0.5005, 0.8344, 0.5601], ["Ga", 0.4995, 0.3337, 0.5603], ["Ga", 0.6649, 0.6659, 0.5588], ["Ga", 0.8347, 0.0017, 0.5597], ["Ga", 0.6668, 0.1662, 0.56], ["Ga", 0.8332, 0.4993, 0.5591], ["Ga", 0.0007, 0.8351, 0.5598], ["Ga", 0.0003, 0.3329, 0.5602], ["N", 0.0, 0.5, 0.5456], ["N", 0.1667, 0.8333, 0.5456], ["N", 0.0, 0.0, 0.5456], ["N", 0.1667, 0.3333, 0.5456], ["N", 0.3333, 0.6667, 0.5456], ["N", 0.3333, 0.1667, 0.5456], ["N", 0.5, 0.5, 0.5456], ["N", 0.6667, 0.8333, 0.5456], ["N", 0.5, 0.0, 0.5456], ["N", 0.6667, 0.3333, 0.5456], ["N", 0.8333, 0.6667, 0.5456], ["N", 0.8333, 0.1667, 0.5456], ["Ga", 0.0, 0.5, 0.5025], ["Ga", 0.1667, 0.8333, 0.5025], ["Ga", 0.0, 0.0, 0.5025], ["Ga", 0.1667, 0.3333, 0.5025], ["Ga", 0.3333, 0.6667, 0.5025], ["Ga", 0.3333, 0.1667, 0.5025], ["Ga", 0.5, 0.5, 0.5025], ["Ga", 0.6667, 0.8333, 0.5025], ["Ga", 0.5, 0.0, 0.5025], ["Ga", 0.6667, 0.3333, 0.5025], ["Ga", 0.8333, 0.6667, 0.5025], ["Ga", 0.8333, 0.1667, 0.5025], ["N", 0.1667, 0.6667, 0.4885], ["N", 0.3333, 1.0, 0.4885], ["N", 0.1667, 0.1667, 0.4885], ["N", 0.3333, 0.5, 0.4885], ["N", 0.5, 0.8333, 0.4885], ["N", 0.5, 0.3333, 0.4885], ["N", 0.6667, 0.6667, 0.4885], ["N", 0.8333, 1.0, 0.4885], ["N", 0.6667, 0.1667, 0.4885], ["N", 0.8333, 0.5, 0.4885], ["N", 0.0, 0.8333, 0.4885], ["N", 1.0, 0.3333, 0.4885], ["Ga", 0.1667, 0.6667, 0.4455], ["Ga", 0.3333, 1.0, 0.4455], ["Ga", 0.1667, 0.1667, 0.4455], ["Ga", 0.3333, 0.5, 0.4455], ["Ga", 0.5, 0.8333, 0.4455], ["Ga", 0.5, 0.3333, 0.4455], ["Ga", 0.6667, 0.6667, 0.4455], ["Ga", 0.8333, 1.0, 0.4455], ["Ga", 0.6667, 0.1667, 0.4455], ["Ga", 0.8333, 0.5, 0.4455], ["Ga", 0.0, 0.8333, 0.4455], ["Ga", 1.0, 0.3333, 0.4455], ["N", 0.0, 0.5, 0.4314], ["N", 0.1667, 0.8333, 0.4314], ["N", 0.0, 0.0, 0.4314], ["N", 0.1667, 0.3333, 0.4314], ["N", 0.3333, 0.6667, 0.4314], ["N", 0.3333, 0.1667, 0.4314], ["N", 0.5, 0.5, 0.4314], ["N", 0.6667, 0.8333, 0.4314], ["N", 0.5, 0.0, 0.4314], ["N", 0.6667, 0.3333, 0.4314], ["N", 0.8333, 0.6667, 0.4314], ["N", 0.8333, 0.1667, 0.4314], ["Ga", 0.0, 0.5, 0.3884], ["Ga", 0.1667, 0.8333, 0.3884], ["Ga", 0.0, 0.0, 0.3884], ["Ga", 0.1667, 0.3333, 0.3884], ["Ga", 0.3333, 0.6667, 0.3884], ["Ga", 0.3333, 0.1667, 0.3884], ["Ga", 0.5, 0.5, 0.3884], ["Ga", 0.6667, 0.8333, 0.3884], ["Ga", 0.5, 0.0, 0.3884], ["Ga", 0.6667, 0.3333, 0.3884], ["Ga", 0.8333, 0.6667, 0.3884], ["Ga", 0.8333, 0.1667, 0.3884], ["N", 0.1667, 0.6667, 0.3743], ["N", 0.3333, 1.0, 0.3743], ["N", 0.1667, 0.1667, 0.3743], ["N", 0.3333, 0.5, 0.3743], ["N", 0.5, 0.8333, 0.3743], ["N", 0.5, 0.3333, 0.3743], ["N", 0.6667, 0.6667, 0.3743], ["N", 0.8333, 1.0, 0.3743], ["N", 0.6667, 0.1667, 0.3743], ["N", 0.8333, 0.5, 0.3743], ["N", 0.0, 0.8333, 0.3743], ["N", 1.0, 0.3333, 0.3743], ["H", 0.3333, 1.0, 0.3519], ["H", 0.1667, 0.1667, 0.3519], ["H", 0.3333, 0.5, 0.3519], ["H", 0.5, 0.8333, 0.3519], ["H", 0.6667, 0.6667, 0.3519], ["H", 0.6667, 0.1667, 0.3519], ["H", 0.8333, 0.5, 0.3519], ["H", 0.0, 0.8333, 0.3519], ["H", 1.0, 0.3333, 0.3519], ["Ga", 0.9981, 0.4978, 0.0008], ["Ga", 0.1656, 0.8276, 0.997], ["Ga", 0.0005, 0.9982, 0.0069], ["Ga", 0.1675, 0.3338, 0.0014], ["Ga", 0.3313, 0.663, 0.0003], ["Ga", 0.3352, 0.1607, 0.999], ["Ga", 0.4997, 0.4973, 0.0019], ["Ga", 0.6679, 0.8332, 0.0007], ["Ga", 0.5063, 0.0004, 0.9985], ["Ga", 0.6663, 0.3308, 0.9981], ["Ga", 0.8309, 0.6605, 0.998], ["Ga", 0.8376, 0.1696, 0.9996], ["N", 0.1657, 0.6647, 0.014], ["N", 0.3336, 0.9933, 0.0125], ["N", 0.1696, 0.1646, 0.0141], ["N", 0.334, 0.498, 0.0153], ["N", 0.5003, 0.8327, 0.014], ["N", 0.4989, 0.3288, 0.014], ["N", 0.6693, 0.6667, 0.0141], ["N", 0.8345, 0.0008, 0.0144], ["N", 0.6704, 0.1677, 0.0138], ["N", 0.8307, 0.4967, 0.0141], ["N", 0.9986, 0.8293, 0.013], ["N", 0.0013, 0.3331, 0.015], ["Ga", 0.1667, 0.6665, 0.0567], ["Ga", 0.3335, 0.9984, 0.0559], ["Ga", 0.1691, 0.1682, 0.0576], ["Ga", 0.3337, 0.5004, 0.0575], ["Ga", 0.4994, 0.8336, 0.0567], ["Ga", 0.5004, 0.3326, 0.0567], ["Ga", 0.6676, 0.6668, 0.0568], ["Ga", 0.8319, 0.0004, 0.0578], ["Ga", 0.6669, 0.1673, 0.0565], ["Ga", 0.8323, 0.4989, 0.0566], ["Ga", 0.9998, 0.8304, 0.057], ["Ga", 0.9998, 0.3336, 0.0573], ["N", 0.0, 0.5, 0.0712], ["N", 0.1667, 0.8333, 0.0712], ["N", 0.0, 0.0, 0.0712], ["N", 0.1667, 0.3333, 0.0712], ["N", 0.3333, 0.6667, 0.0712], ["N", 0.3333, 0.1667, 0.0712], ["N", 0.5, 0.5, 0.0712], ["N", 0.6667, 0.8333, 0.0712], ["N", 0.5, 0.0, 0.0712], ["N", 0.6667, 0.3333, 0.0712], ["N", 0.8333, 0.6667, 0.0712], ["N", 0.8333, 0.1667, 0.0712], ["Ga", 0.0, 0.5, 0.1142], ["Ga", 0.1667, 0.8333, 0.1142], ["Ga", 0.0, 0.0, 0.1142], ["Ga", 0.1667, 0.3333, 0.1142], ["Ga", 0.3333, 0.6667, 0.1142], ["Ga", 0.3333, 0.1667, 0.1142], ["Ga", 0.5, 0.5, 0.1142], ["Ga", 0.6667, 0.8333, 0.1142], ["Ga", 0.5, 0.0, 0.1142], ["Ga", 0.6667, 0.3333, 0.1142], ["Ga", 0.8333, 0.6667, 0.1142], ["Ga", 0.8333, 0.1667, 0.1142], ["N", 0.1667, 0.6667, 0.1282], ["N", 0.3333, 1.0, 0.1282], ["N", 0.1667, 0.1667, 0.1282], ["N", 0.3333, 0.5, 0.1282], ["N", 0.5, 0.8333, 0.1282], ["N", 0.5, 0.3333, 0.1282], ["N", 0.6667, 0.6667, 0.1282], ["N", 0.8333, 1.0, 0.1282], ["N", 0.6667, 0.1667, 0.1282], ["N", 0.8333, 0.5, 0.1282], ["N", 0.0, 0.8333, 0.1282], ["N", 1.0, 0.3333, 0.1282], ["Ga", 0.1667, 0.6667, 0.1713], ["Ga", 0.3333, 1.0, 0.1713], ["Ga", 0.1667, 0.1667, 0.1713], ["Ga", 0.3333, 0.5, 0.1713], ["Ga", 0.5, 0.8333, 0.1713], ["Ga", 0.5, 0.3333, 0.1713], ["Ga", 0.6667, 0.6667, 0.1713], ["Ga", 0.8333, 1.0, 0.1713], ["Ga", 0.6667, 0.1667, 0.1713], ["Ga", 0.8333, 0.5, 0.1713], ["Ga", 0.0, 0.8333, 0.1713], ["Ga", 1.0, 0.3333, 0.1713], ["N", 0.0, 0.5, 0.1853], ["N", 0.1667, 0.8333, 0.1853], ["N", 0.0, 0.0, 0.1853], ["N", 0.1667, 0.3333, 0.1853], ["N", 0.3333, 0.6667, 0.1853], ["N", 0.3333, 0.1667, 0.1853], ["N", 0.5, 0.5, 0.1853], ["N", 0.6667, 0.8333, 0.1853], ["N", 0.5, 0.0, 0.1853], ["N", 0.6667, 0.3333, 0.1853], ["N", 0.8333, 0.6667, 0.1853], ["N", 0.8333, 0.1667, 0.1853], ["Ga", 0.0, 0.5, 0.2284], ["Ga", 0.1667, 0.8333, 0.2284], ["Ga", 0.0, 0.0, 0.2284], ["Ga", 0.1667, 0.3333, 0.2284], ["Ga", 0.3333, 0.6667, 0.2284], ["Ga", 0.3333, 0.1667, 0.2284], ["Ga", 0.5, 0.5, 0.2284], ["Ga", 0.6667, 0.8333, 0.2284], ["Ga", 0.5, 0.0, 0.2284], ["Ga", 0.6667, 0.3333, 0.2284], ["Ga", 0.8333, 0.6667, 0.2284], ["Ga", 0.8333, 0.1667, 0.2284], ["N", 0.1667, 0.6667, 0.2424], ["N", 0.3333, 1.0, 0.2424], ["N", 0.1667, 0.1667, 0.2424], ["N", 0.3333, 0.5, 0.2424], ["N", 0.5, 0.8333, 0.2424], ["N", 0.5, 0.3333, 0.2424], ["N", 0.6667, 0.6667, 0.2424], ["N", 0.8333, 1.0, 0.2424], ["N", 0.6667, 0.1667, 0.2424], ["N", 0.8333, 0.5, 0.2424], ["N", 0.0, 0.8333, 0.2424], ["N", 1.0, 0.3333, 0.2424], ["H", 0.3333, 1.0, 0.2648], ["H", 0.1667, 0.1667, 0.2648], ["H", 0.3333, 0.5, 0.2648], ["H", 0.5, 0.8333, 0.2648], ["H", 0.6667, 0.6667, 0.2648], ["H", 0.6667, 0.1667, 0.2648], ["H", 0.8333, 0.5, 0.2648], ["H", 0.0, 0.8333, 0.2648], ["H", 1.0, 0.3333, 0.2648], ["Y", 0.2941, 0.2915, 0.93], ["Y", 0.3535, 0.7175, 0.7412], ["O", 0.779, 0.3647, 0.7084], ["O", 0.7587, 0.0145, 0.7738], ["Hf", 0.4916, 0.605, 0.863], ["O", 0.4875, 0.5113, 0.6579], ["O", 0.1022, 0.4062, 0.8523], ["O", 0.9826, 0.8385, 0.7531], ["Hf", 0.8926, 0.3032, 0.8627], ["Hf", 0.9795, 0.1704, 0.6889], ["Hf", 0.4645, 0.9035, 0.8793], ["O", 0.9685, 0.8635, 0.8621], ["O", 0.9132, 0.683, 0.702], ["Hf", 0.8522, 0.6359, 0.8649], ["Hf", 0.7106, 0.9164, 0.7335], ["O", 0.3039, 0.1323, 0.7577], ["O", 0.9542, 0.5295, 0.7534], ["O", 0.1897, 0.6185, 0.8201], ["Y", 0.3538, 0.3551, 0.691], ["O", 0.1287, 0.2337, 0.8207], ["O", 0.3385, 0.5475, 0.7059], ["O", 0.7559, 0.2426, 0.831], ["O", 0.7172, 0.4965, 0.8368], ["O", 0.0838, 0.5321, 0.9096], ["Hf", 0.4893, 0.5261, 0.773], ["O", 0.9256, 0.1335, 0.8538], ["O", 0.338, 0.9781, 0.9033], ["O", 0.6006, 0.0925, 0.9], ["O", 0.0018, 0.5136, 0.6568], ["O", 0.86, 0.1731, 0.9596], ["O", 0.9855, 0.4844, 0.9605], ["O", 0.0686, 0.7384, 0.8904], ["Hf", 0.0525, 0.7235, 0.7369], ["O", 0.7827, 0.1253, 0.7158], ["O", 0.494, 0.3053, 0.9125], ["O", 0.6982, 0.2703, 0.7666], ["O", 0.6844, 0.3336, 0.6567], ["O", 0.2489, 0.1234, 0.8483], ["O", 0.6686, 0.8437, 0.9604], ["Hf", 0.2571, 0.1488, 0.8032], ["O", 0.1873, 0.9337, 0.7139], ["Y", 0.5119, 0.7109, 0.6783], ["Hf", 0.5034, 0.6901, 0.9395], ["Hf", 0.2686, 0.8224, 0.8062], ["O", 0.189, 0.9431, 0.8071], ["O", 0.1597, 0.324, 0.9616], ["O", 0.507, 0.5077, 0.9613], ["Hf", 0.613, 0.8439, 0.8041], ["O", 0.6412, 0.3257, 0.9577], ["O", 0.314, 0.6567, 0.6548], ["O", 0.3335, 0.1718, 0.6598], ["Hf", 0.1531, 0.6181, 0.8672], ["O", 0.9104, 0.9843, 0.714], ["O", 0.2191, 0.7752, 0.7641], ["Hf", 0.1663, 0.5225, 0.6841], ["O", 0.5203, 0.5667, 0.9085], ["O", 0.5787, 0.7466, 0.7626], ["O", 0.8608, 0.2465, 0.9058], ["O", 0.5286, 0.847, 0.9145], ["Hf", 0.814, 0.915, 0.8648], ["O", 0.7054, 0.8315, 0.6542], ["Hf", 0.8839, 0.3368, 0.7457], ["Hf", 0.9998, 0.6416, 0.9323], ["O", 0.8124, 0.968, 0.9059], ["O", 0.3363, 0.6468, 0.9607], ["O", 0.7043, 0.7008, 0.8676], ["O", 0.4981, 0.1541, 0.7111], ["O", 0.9843, 0.0076, 0.6595], ["O", 0.5038, 0.024, 0.6595], ["O", 0.8059, 0.5526, 0.9051], ["Hf", 0.4744, 0.1294, 0.9307], ["O", 0.1266, 0.7921, 0.958], ["O", 0.8228, 0.629, 0.9579], ["O", 0.1765, 0.6697, 0.7098], ["O", 0.2816, 0.8458, 0.8541], ["O", 0.1484, 0.3351, 0.6605], ["O", 0.169, 0.108, 0.8997], ["Hf", 0.716, 0.0418, 0.9288], ["O", 0.1893, 0.8615, 0.6552], ["O", 0.302, 0.5474, 0.7701], ["O", 0.3327, 0.1461, 0.9587], ["O", 0.6045, 0.8813, 0.8526], ["Hf", 0.0242, 0.3519, 0.9338], ["O", 0.943, 0.5107, 0.8574], ["Hf", 0.6676, 0.341, 0.809], ["O", 0.5445, 0.0319, 0.9586], ["Hf", 0.1855, 0.4353, 0.8038], ["O", 0.813, 0.9162, 0.8188], ["O", 0.0617, 0.0881, 0.7778], ["O", 0.8267, 0.1697, 0.659], ["Hf", 0.5086, 0.2591, 0.7512], ["O", 0.47, 0.2062, 0.8017], ["Hf", 0.6415, 0.4808, 0.9328], ["Hf", 0.8428, 0.5127, 0.6768], ["O", 0.024, 0.3554, 0.7103], ["O", 0.3594, 0.6736, 0.876], ["Hf", 0.1657, 0.2466, 0.8656], ["O", 0.9962, 0.3152, 0.7829], ["O", 0.6202, 0.4521, 0.7778], ["O", 0.3553, 0.4086, 0.8603], ["O", 0.4653, 0.4022, 0.7338], ["Hf", 0.9297, 0.1121, 0.8023], ["Hf", 0.6682, 0.1743, 0.6864], ["Hf", 0.178, 0.9586, 0.8762], ["O", 0.1554, 0.1928, 0.7093], ["Hf", 0.8511, 0.8167, 0.6813], ["O", 0.532, 0.8722, 0.7135], ["Hf", 0.3218, 0.0073, 0.6805], ["Hf", 0.1069, 0.0318, 0.7388], ["O", 0.4665, 0.8926, 0.798], ["O", 0.5175, 0.6387, 0.8167], ["O", 0.6898, 0.7483, 0.7083], ["O", 0.81, 0.6501, 0.6528], ["O", 0.1487, 0.3285, 0.905], ["O", 0.3394, 0.3705, 0.7948]]}, "definitions": "The barrier for holes is the channel's valence edge less the insulator's, and that for electrons is the insulator's conduction edge less the channel's. By our own rule, the glass's valence edge passes over one filled level for every 20 anions, which in oxides usually puts it 0.2 to 0.7 eV under the highest, and with nitrogen can put it further. Its conduction edge passes over up to as many empty levels that are spread over fewer than ten atoms.", "notes_on_the_results": {"known_limit": "Against 12 measured cases on GaN and SiC, ten of this method's conduction edges were within about 0.8 eV, as often high as low. MgO's was about 3 eV too low, and that of an oxide of Al and Ti 1.5 eV too high. So a change in the barrier for electrons between insulators was no better than predicting none. "}, "run_times": ["r²SCAN and HSE06 on the channel's crystal (4 atoms): 11 s on 16 vCPUs (Intel Xeon).", "melt, quench and vibrations of the glass with PET-MAD, 6 runs (106 atoms): 2,317 to 2,906 s each on 4 vCPUs (AMD EPYC).", "r²SCAN relaxation of the glass in the DFT code, 6 runs (106 atoms): 122 to 735 s each on 16 vCPUs (AMD EPYC, Intel Xeon).", "levels of the glass in the DFT code, once with HSE06 and twice with dielectric-dependent PBE0, 6 runs (106 atoms): 489 to 1,132 s each on 16 vCPUs (AMD EPYC, Intel Xeon).", "melt and quench of the insulator on the channel with PET-MAD, 10 runs (283 atoms): 680 to 2,618 s each on 16 vCPUs (AMD EPYC, Intel Xeon).", "r²SCAN relaxation of the stack in the DFT code, 10 runs (373 atoms): 371 to 1,405 s each on 16 vCPUs (AMD EPYC, Intel Xeon)."]}